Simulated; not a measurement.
{"material": "amorphous Hf₇₁Ti₂₉ oxide", "family": "amorphous high-κ oxides", "design": {"base": "Hf", "second": "Ti", "second_percent": 29, "third": null, "third_percent": 0, "fourth": null, "fourth_percent": 0, "nitrogen": 0}, "nominal_atomic_percent": {"Hf": 23.67, "O": 66.67, "Ti": 9.67}, "method": "One cell of this glass, which learned potentials quenched from the melt and DFT then relaxed. One cell's values scatter about the glass's. Springs kept the hot anions from pairing. So fast a quench leaves more disorder than a real glass has, and the composition may really crystallise or unmix. VASP then calculated the cells in r²SCAN+rVV10 at one k-point, without spin. A cell counts as relaxed if no force is over 0.15 eV/Å. A learned potential proposes how the ions follow a strain or a field, and directions in which it slides are pinned. That can leave one cell's modulus a fifth too high. The moduli are Voigt's averages, an upper bound. Neighbours are counted within 1.32 times the cation's usual distance to its three nearest anions, and their means are over the cations. The mean bond length averages each kind of bond's median. The formation energy is from the elements' crystals and molecules, whose runs had their own cutoff and k-meshes, with no correction. The electrons' responses are plain r²SCAN's. The spectrum is of independent electrons on a finer mesh, with the empty bands raised by HSE06's shift. Tauc's line is fitted where α is 30,000 to 200,000 per cm, and no gap is given where it ends well below the cells' lowest transitions. The index is at 633 nm, from ε∞ in a finite field, with that spectrum's dispersion.", "check_against_measurements": {"summary": "Against measurements on dense films and bulk glasses of oxides and oxynitrides, this method's mean error, and its root-mean-square error in a change, were: density 1% low and 5% (45 cases); Young's modulus 18% low and 21% (29 cases); index 1% high and 3% (34 cases); dielectric constant κ 3% low and 37% (76 cases); Tauc gap 13% low and 23% (31 cases, and 1 with no value). Over amorphous materials of all sorts, they were 1% high and 2% for 50 bond lengths, and 1% high and 13% for 53 coordination numbers. No formation energy or thermal conductivity was compared.", "properties": {"density": {"bar": "met", "least_change_taken_as_resolved": "12%"}, "Young's modulus": {"bar": "missed, with an error in a change of 21% (23% among films), against a bar of 11% and 64% for predicting no change", "least_change_taken_as_resolved": "26%"}, "refractive index": {"bar": "missed, with an error in a change of 4.1% among films, against a bar of 3.5% and 19% for predicting no change", "least_change_taken_as_resolved": "7%"}, "dielectric constant κ": {"bar": "missed, with an error in a change of 37% (45% among films), against a bar of 15% and 90% for predicting no change", "least_change_taken_as_resolved": "57%"}, "Tauc gap": {"bar": "missed, with an error in a change of 23%, against a bar of 9% and 39% for predicting no change", "least_change_taken_as_resolved": "26%"}, "mean bond length": {"bar": "missed, with an error in a change of 2.7% among films, against a bar of 2% and 22% for predicting no change", "least_change_taken_as_resolved": "4%"}, "mean coordination number": {"bar": "missed, with an error in a change of 13% (15% among films), against a bar of 10% and 69% for predicting no change", "least_change_taken_as_resolved": "17%"}}}, "atoms_in_the_cell": {"Hf": 24, "O": 68, "Ti": 10}, "density_g_per_cm3": 7.964, "youngs_modulus_gpa": 134.398, "mean_coordination": 6.206, "mean_bond_length_angstrom": 2.064, "formation_energy_ev_per_atom": -3.609, "static_dielectric_constant": 20.641, "refractive_index": 2.168, "tauc_gap_ev": 4.454, "bulk_modulus_gpa": 121.794, "shear_modulus_gpa": 51.06, "electronic_dielectric_constant": 4.528, "hse06_gap_between_levels_at_gamma_ev": 4.441, "failures": [], "structure_from_the_learned_potential": {"cubic_cell_side_angstrom": 10.715, "positions_angstrom": {"Hf": [[0.396, 9.794, 2.472], [0.603, 5.276, 8.406], [5.202, 3.81, 3.283], [8.048, 3.81, 8.826], [3.163, 4.584, 0.382], [2.487, 0.37, 10.382], [7.518, 9.62, 4.2], [2.434, 7.752, 0.854], [2.216, 8.307, 8.43], [10.016, 0.961, 5.083], [2.078, 2.747, 5.746], [8.331, 7.112, 8.434], [10.087, 8.131, 5.926], [2.476, 1.671, 2.731], [8.095, 1.553, 2.297], [4.942, 6.042, 8.782], [5.269, 10.178, 1.92], [3.54, 7.062, 6.052], [10.401, 9.257, 9.874], [10.122, 4.721, 5.446], [5.381, 9.35, 9.003], [0.359, 2.826, 0.371], [6.741, 5.708, 6.031], [9.112, 6.487, 2.991]], "O": [[0.339, 9.676, 4.717], [3.949, 8.467, 1.972], [7.86, 0.972, 4.558], [3.113, 0.791, 5.512], [2.564, 5.897, 1.8], [7.033, 2.973, 3.268], [0.96, 7.755, 2.407], [1.34, 1.832, 9.531], [6.318, 7.565, 9.004], [7.997, 7.32, 6.447], [3.54, 2.823, 7.132], [9.997, 8.403, 7.973], [1.711, 8.436, 6.397], [4.699, 5.582, 6.885], [3.517, 2.963, 4.006], [4.544, 0.012, 7.595], [3.498, 9.26, 9.957], [3.67, 0.606, 1.391], [4.218, 1.481, 9.714], [5.33, 0.36, 3.788], [9.623, 9.347, 1.107], [1.028, 1.043, 1.293], [1.359, 10.084, 8.79], [8.921, 1.554, 7.001], [9.327, 5.531, 9.192], [5.306, 5.698, 2.709], [1.383, 4.48, 10.11], [3.583, 6.533, 10.282], [9.711, 0.422, 3.096], [7.092, 10.315, 8.473], [0.76, 1.184, 6.605], [4.617, 3.398, 1.368], [1.325, 4.472, 4.632], [7.463, 10.255, 2.208], [6.399, 9.668, 5.901], [7.912, 7.076, 1.514], [0.638, 3.795, 6.994], [6.904, 5.429, 8.148], [9.895, 3.034, 9.194], [4.592, 4.247, 9.665], [2.223, 6.264, 7.668], [9.351, 2.567, 1.244], [2.26, 10.291, 3.283], [8.25, 5.463, 4.42], [4.173, 8.004, 7.841], [10.562, 5.247, 2.364], [10.225, 6.161, 6.883], [6.094, 9.355, 0.243], [3.855, 9.093, 5.215], [8.923, 9.922, 5.945], [6.414, 1.413, 1.019], [1.064, 1.781, 4.181], [9.732, 0.34, 9.323], [1.381, 9.515, 0.613], [10.676, 6.603, 4.523], [6.432, 2.493, 8.723], [5.429, 6.993, 5.071], [6.162, 1.534, 6.332], [9.391, 2.915, 4.675], [7.189, 3.881, 10.641], [5.997, 3.981, 5.202], [1.032, 7.469, 9.835], [2.991, 6.7, 4.176], [8.202, 4.066, 6.583], [8.502, 8.43, 9.937], [1.992, 3.285, 1.548], [8.958, 8.291, 3.918], [6.084, 8.557, 3.16]], "Ti": [[4.896, 0.011, 5.53], [5.787, 2.758, 10.62], [10.596, 1.488, 8.293], [4.78, 1.845, 7.963], [7.836, 8.739, 0.908], [1.328, 5.889, 3.269], [4.727, 7.258, 3.332], [7.491, 2.791, 5.25], [2.187, 9.972, 5.118], [7.565, 0.239, 6.932]]}}, "structure_relaxed_by_dft": {"cubic_cell_side_angstrom": 10.685, "positions_angstrom": {"Hf": [[0.35, 9.727, 2.485], [0.583, 5.25, 8.396], [5.193, 3.804, 3.275], [8.036, 3.817, 8.797], [3.172, 4.578, 0.391], [2.469, 0.372, 10.377], [7.52, 9.57, 4.201], [2.394, 7.725, 0.834], [2.192, 8.288, 8.393], [9.995, 0.948, 5.086], [2.078, 2.727, 5.733], [8.313, 7.103, 8.385], [10.073, 8.091, 5.894], [2.468, 1.667, 2.721], [8.071, 1.532, 2.299], [4.929, 6.03, 8.759], [5.245, 10.146, 1.929], [3.524, 7.033, 6.037], [10.36, 9.25, 9.841], [10.078, 4.694, 5.431], [5.342, 9.333, 8.98], [0.364, 2.86, 0.406], [6.727, 5.71, 5.994], [9.148, 6.468, 2.934]], "O": [[0.342, 9.64, 4.712], [3.915, 8.449, 1.959], [7.83, 0.952, 4.557], [3.094, 0.773, 5.49], [2.573, 5.898, 1.804], [7.005, 2.941, 3.272], [0.855, 7.683, 2.358], [1.356, 1.865, 9.528], [6.298, 7.562, 8.964], [7.981, 7.33, 6.383], [3.529, 2.812, 7.127], [9.985, 8.399, 7.938], [1.712, 8.397, 6.361], [4.692, 5.564, 6.867], [3.517, 2.953, 4.005], [4.523, 0.012, 7.559], [3.454, 9.222, 9.928], [3.66, 0.608, 1.395], [4.232, 1.432, 9.693], [5.302, 0.381, 3.779], [9.568, 9.372, 1.086], [1.031, 1.07, 1.291], [1.345, 10.082, 8.77], [8.884, 1.557, 6.98], [9.301, 5.538, 9.186], [5.28, 5.686, 2.659], [1.39, 4.501, 10.104], [3.564, 6.519, 10.246], [9.672, 0.411, 3.107], [7.067, 10.297, 8.474], [0.757, 1.186, 6.611], [4.617, 3.368, 1.372], [1.332, 4.427, 4.619], [7.43, 10.209, 2.216], [6.386, 9.646, 5.893], [7.893, 7.073, 1.511], [0.632, 3.783, 6.971], [6.902, 5.43, 8.111], [9.898, 3.071, 9.176], [4.596, 4.23, 9.641], [2.209, 6.243, 7.651], [9.312, 2.54, 1.228], [2.235, 10.241, 3.248], [8.249, 5.476, 4.385], [4.151, 7.982, 7.813], [10.555, 5.151, 2.349], [10.163, 6.142, 6.875], [6.061, 9.332, 0.242], [3.858, 9.059, 5.189], [8.909, 9.887, 5.925], [6.405, 1.397, 1.018], [1.067, 1.744, 4.181], [9.692, 0.377, 9.325], [1.35, 9.5, 0.628], [10.672, 6.548, 4.504], [6.428, 2.5, 8.691], [5.397, 6.948, 5.035], [6.137, 1.53, 6.308], [9.363, 2.893, 4.658], [7.183, 3.882, 10.612], [5.987, 3.98, 5.187], [1.01, 7.462, 9.813], [2.956, 6.695, 4.156], [8.19, 4.057, 6.555], [8.482, 8.398, 9.898], [2.01, 3.304, 1.576], [8.997, 8.279, 3.865], [6.048, 8.537, 3.173]], "Ti": [[4.883, 0.015, 5.515], [5.79, 2.747, 10.596], [10.598, 1.503, 8.299], [4.779, 1.842, 7.952], [7.802, 8.727, 0.887], [1.345, 5.809, 3.268], [4.694, 7.241, 3.294], [7.461, 2.765, 5.243], [2.191, 9.925, 5.069], [7.553, 0.233, 6.929]]}}, "run_times": ["melt and quench on the learned potential PET-MAD-S 1.6 (with VASP's single points, to correct its pressure), 6 runs (99 to 102 atoms): 4,263 to 7,951 s each on 4 vCPUs (AMD EPYC, Intel Xeon).", "r²SCAN+rVV10 relaxation in VASP, 6 runs (99 to 102 atoms): 365 to 3,371 s each on 16 vCPUs (AMD EPYC, Intel Xeon).", "r²SCAN response to a field in VASP, 4 runs (99 to 102 atoms): 897 to 2,485 s each on 16 vCPUs (AMD EPYC, Intel Xeon).", "r²SCAN+rVV10 force constants in VASP, 4 runs (99 to 102 atoms): 770 to 1,107 s each on 16 vCPUs (AMD EPYC).", "r²SCAN+rVV10 elastic constants in VASP, 6 runs (99 to 102 atoms): 1,249 to 4,727 s each on 16 vCPUs (AMD EPYC, Intel Xeon).", "HSE06 levels in VASP, 4 runs (99 to 102 atoms): 245 to 308 s each on 16 vCPUs (AMD EPYC).", "r²SCAN optical spectrum in VASP, 4 runs (99 to 102 atoms): 593 to 1,023 s each on 16 vCPUs (AMD EPYC, Intel Xeon)."]}